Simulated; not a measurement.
{"formula": "Sc2Cu2Bi", "space_group": "P4/mbm", "property": "relaxed structure and formation energy", "method": {"name": "r²SCAN", "program": "dft", "known_error": "On compounds other than oxides and halides in our tests, it missed measured formation enthalpies by 0.06 eV per atom and volumes by 1.6% on average. Its competing phases and elements may have used any of our builds. Put on one zero, their energies agreed within 0.13 meV per atom in nine of ten, but about one magnetic run in fifty ended in another state."}, "notes": ["A learned potential took the relaxation's first steps, and DFT finished it. No distortion of lower symmetry was looked for, except any that an order of spins or orbitals brings, so the crystal may be unstable against one.", "The values with spin–orbit coupling rest on a further run, with no atom moved. All the others leave it out. In our tests on four compounds of Pb, formation energies lay 0.12 eV per atom below measured enthalpies on average without the coupling, and 0.03 below with it.", "The hull is built from a list of measured and predicted phases of these elements, in the same method. Most of those were relaxed by a learned potential and then loosely by DFT, which in a few left the potential's cell as it was.", "In our tests the cohesive energies of 22 transition metals missed by 0.4 eV per atom on average, and a compound carries its elements' errors in proportion.", "Without spin–orbit coupling, which lowers free atoms of Tl, Pb, Bi and Po, the cohesive energy is too high.", "The states at the Fermi level are averaged over about 0.1 eV.", "The formation energy is relative to hcp Sc (ferromagnetic in r²SCAN, unlike the real metal; the moments lower that metal by about 40 meV per Sc atom), fcc Cu and rhombohedral Bi.", "Our list of phases has no other structure of this formula, so none was compared."], "values": {"formation_energy_eV_per_atom": -0.383, "energy_above_hull_meV_per_atom": 104, "cohesive_energy_eV_per_atom": 4.01, "band_gap_eV": 0.0, "states_at_fermi_level_per_eV_per_atom": 0.31, "unenhanced_sommerfeld_coefficient_mJ_per_K2_per_mol_of_atoms": 0.73, "density_g_per_cm3": 7.48, "volume_Å3_per_atom": 18.92, "magnetic_order": "none", "formation_energy_with_spin_orbit_eV_per_atom": -0.358, "band_gap_with_spin_orbit_eV": 0.0, "states_at_fermi_level_with_spin_orbit_per_eV_per_atom": 0.32, "dimensions_of_bonding": 3, "is_polar": false, "nearest_neighbours_Å": {"Cu–Cu": 2.39, "Cu–Bi": 2.78, "Sc–Cu": 2.8}, "neighbours": {"Sc": "6 Cu (4 at 2.80 and 2 at 2.87 Å), 4 Bi at 3.25 Å and 5 Sc (1 at 3.25 and 4 at 3.69 Å)", "Cu": "1 Cu at 2.39 Å, 2 Bi at 2.78 Å and 6 Sc (4 at 2.80 and 2 at 2.87 Å)", "Bi": "4 Cu at 2.78 Å and 8 Sc at 3.25 Å [distorted cuboctahedron]"}, "shortest_distances_of_other_pairs_Å": {"Bi–Bi": 3.89}, "lowest_mixture_of_other_formulas": [{"formula": "ScCu2", "space_group": "I4/mmm", "share_of_atoms": 0.6, "formation_energy_eV_per_atom": -0.245, "structure_is_from": "the Materials Project"}, {"formula": "ScBi", "space_group": "P6_3/mmc", "share_of_atoms": 0.4, "formation_energy_eV_per_atom": -0.85, "structure_is_from": "our own calculations"}], "energy_above_that_mixture_meV_per_atom": 104}, "structure": {"cell": {"a": 6.978, "c": 3.886}, "sites": [["Sc", "4g", 0.1648, 0.6648, 0], ["Cu", "4h", 0.3791, 0.8791, 0.5], ["Bi", "2b", 0, 0, 0.5]], "relaxed_in": "r²SCAN", "before_relaxation": {"source": "a calculated one from the Alexandria database", "space_group": "P4/mbm", "cell": {"a": 7.089, "c": 3.851}, "sites": [["Sc", "4g", 0.1646, 0.6646, 0], ["Cu", "4h", 0.3787, 0.8787, 0.5], ["Bi", "2b", 0, 0, 0.5]]}}, "notes_on_the_results": {"notes": ["No lower state came from starting with parallel spins."]}, "run_times": {"relaxation_and_ground_state": ["The learned potential PET-MAD, first guess at the structure, which DFT may not use (10 atoms): 11 s on 4 vCPUs (Intel Xeon).", "r²SCAN single point, 5 runs (10 atoms): from 7 s (160 k-points, light settings) to 15 s (450 k-points) on 4 vCPUs (AMD EPYC), summing to 54 s.", "r²SCAN relaxation (10 atoms, 192 k-points, 4 steps): 16 s on 4 vCPUs (AMD EPYC).", "r²SCAN single point with band energies (10 atoms, 224 k-points, bands at 138 k-points): 11 s on 16 vCPUs (AMD EPYC).", "r²SCAN single point with density of states (10 atoms, 108 k-points, 864-point k-mesh for the density of states): 18 s on 4 vCPUs (AMD EPYC).", "r²SCAN+SOC single point with density of states (10 atoms, 108 k-points, 864-point k-mesh for the density of states): 22 s on 16 vCPUs (AMD EPYC).", "Together these used 15 vCPU-minutes."]}}